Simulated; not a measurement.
{"step": "Al(CH3CH(CH2)CH3)2* + Ni(tmeda)Cl2* → Al(CH3CH(CH2)CH3)2Cl* + Ni(tmeda)Cl*", "abbreviations": {"CH3CH(CH2)CH3": "isobutyl, C4H9", "tmeda": "tetramethylethylenediamine, C6H16N2"}, "face": "NiAl(110)", "about": "Part of a network of reactions for the thermal atomic layer deposition of NiAl on itself. The slab was cut from the crystal at rev-vdW-DF2's lattice (a = 2.881 Å), and is 6.2 Å thick, with its lowest 50% of atoms held and Al and Ni outermost. In rev-vdW-DF2 it had the lowest surface energy of 8 endings of 5 low-index faces that aren't polar, each in its smallest cell, at chemical potentials midway between those of the film's equilibria with its two neighbouring solids. In rev-vdW-DF2's tests of this slab with Cl, CO and an adatom, a finer k-mesh than the energies' moved an energy of adsorption by up to 0.02 eV (1.2%), a wider cell (where the site was the same) by 0.01 eV (1.1%), and more held layers by 0.04 eV (2.9%), where the percentages are of those energies' mean size.", "method": "Plane-wave PAW DFT in our DFT code. rev-vdW-DF2 made the structures and vibrations, from starts that learned potentials proposed, and r²SCAN+rVV10, optB88-vdW and RPBE are single points on those structures. optB88-vdW is close kin to rev-vdW-DF2, so their agreement shows little, and RPBE has no dispersion, so it binds large fragments too weakly. A star marks what is adsorbed. Each fragment is alone in its cell on a clean face, where a film that grows is crowded and rough. Energies are electronic, with no zero-point energy unless they say so. The slab is Al56Ni56, with its lowest 56 atoms held, in a cell of 1.64 nm² by 25 Å, with a dipole correction. Its k-mesh is 2×2 shifted for structures and 3×3 for energies, which are extrapolated from a Gaussian smearing of 0.2 eV. Each energy had a search for lower electronic states. rev-vdW-DF2's also tested for a magnet, and the other methods have spin only where it found one. Wavenumbers are with the slab held still, so by the reduced mass the stretch of a bond to one of its atoms is too low, by up to about half where that atom is much the lighter. Reactants and products are each at their lowest found, and apart, from runs that aren't among those timed here. For a metal complex that any cycle doses, a whole silane, H2, O2, O3 and N2O, that is only among the forms in which it lands from the gas. Atoms count as bonded within 1.22 times the sum of their covalent radii plus 0.1 Å, and hollows of different stacking aren't told apart.", "search": "The learned potential PET-MAD began 36 scans and 80 guesses with the bonds half made, and refined the lowest, which it also tried at 24 other places. Another learned potential climbed from 32 copies of the lowest tops. DFT tried 4 of the lowest paths, and a lower one may exist. Moves between sites and conformers are taken to be faster than the step. One calculator jumped between all these structures, which is the likely cause of any warning on its trajectory's energy.", "known_errors": ["Against 15 barriers of small molecules on Ru, Rh, Ir and NiAl, derived from measurements (three are those of functionals that match molecular beams, one of them RPBE), the mean absolute error was 0.41 eV (46% of the mean size) in rev-vdW-DF2, 0.50 (55%) in r²SCAN+rVV10, 0.35 (39%) in optB88-vdW and 0.16 (18%) in RPBE. On average rev-vdW-DF2 put the 7 from the gas 0.56 eV (77%) too low, the 5 splittings on the surface 0.29 eV (31%) too low and the 3 recombinations 0.28 eV (22%) too high. In rev-vdW-DF2, 29 differences between them of over 0.2 eV (0.87 on average) were 58% off, and 86% had the right sign. So rev-vdW-DF2 missed our pass mark (0.2 eV and 25%, with differences under 50% off and 85% right in sign). RPBE met it. Trends between faces are barely tested. No measured case had a halogen, a precursor or a large ligand, or was on Mo or a silicide.", "In all 26 whole reactions that were checked against tabulated enthalpies (of metal halides, carbonyls and RuO₄), all four methods put the way from the gaseous precursor to the film too far uphill, by a mean 1.6 to 1.9 eV a molecule (47% to 57% of the mean size). Their spread doesn't show this error, and how it's shared among the steps is unknown.", "A random 162 steps were searched again on PET-MAD alone, about three times as hard and from another seed. In rev-vdW-DF2 its top was over 0.1 eV lower (about 14% of a typical barrier) in 24, and that much higher in 11. Only 10 of the lower ones were converged saddles that lead to the products, and those were at most 0.5 eV lower.", "As a test of the program alone, VASP made r²SCAN+rVV10 single points on the same structures for 1099 steps of smaller fragments without spin. Its barriers differed from our DFT code's by a mean 0.004 eV (0.6% of their mean size), and by at most 0.03."], "outcome": "On the lowest proposed path DFT couldn't converge this step's saddle, so the barrier is only an estimate, which may be too high or too low. The top is no stationary point: DFT relaxed it with its reacting coordinates held where PET-MAD's path was highest, and with springs on any other bond within the adsorbate that was about to part. Its distances from the slab were held too, as a first relaxation slid away from that point or was otherwise unsound. ", "reaction_energy_eV": {"rev-vdW-DF2": -1.15, "r²SCAN+rVV10": -0.77, "optB88-vdW": -1.13, "RPBE": -0.74, "range": "0.41 eV, 43% of their mean size (0.38 eV without RPBE)", "signs": "agree"}, "in_rev-vdW-DF2": {"apart": {"Al(CH3CH(CH2)CH3)2*": "Al to 2 Al and 2 Ni", "Ni(tmeda)Cl2*": "Cl to 1 Al and 1 Ni; Cl to 1 Al", "Al(CH3CH(CH2)CH3)2Cl*": "Al to 1 Al and 1 Ni; Cl to 1 Al", "Ni(tmeda)Cl*": "Ni to 2 Al and 2 Ni; N to 1 Al; Cl to 1 Ni"}, "at_the_top": {"bonds_to_the_slab_Å": {"Al1–Ni(s)": [2.38], "Al1–Al(s)": [3.17], "Cl53–Ni(s)": [2.64], "Cl53–Al(s)": [2.79], "Cl54–Al(s)": [2.46], "Cl54–Ni(s)": [2.51]}, "own_bonds_Å": {"Al1–C2": 2.01, "C2–C5": 1.54, "C5–C7": 1.53, "C5–C11": 1.53, "Al1–C15": 2.0, "C15–C18": 1.53, "C18–C20": 1.53, "C18–C24": 1.53, "Ni28–N33": 2.05, "C29–N33": 1.49, "N33–C34": 1.47, "N33–C38": 1.49, "C38–C41": 1.51, "Ni28–N44": 2.17, "C41–N44": 1.49, "N44–C45": 1.48, "N44–C49": 1.48, "Al1–Cl53": 2.73, "Ni28–Cl53": 2.39, "Ni28–Cl54": 2.31}, "bader_charge_e": -0.15, "bader_charges_e": {"Al1": 2.04, "C2": -0.66, "C5": 0.09, "C7": 0.02, "C11": 0.01, "C15": -0.64, "C18": 0.09, "C20": 0.01, "C24": 0.03, "Ni28": 0.58, "C29": 0.29, "N33": -0.94, "C34": 0.29, "C38": 0.3, "C41": 0.31, "N44": -0.94, "C45": 0.28, "C49": 0.3, "Cl53": -0.72, "Cl54": -0.7}, "work_function_eV": {"clean": 4.87, "with_it": 3.62}, "d_band_centre_of_the_bonded_atoms_when_clean_eV": -1.54, "moment_of_the_cell_μB": 1.02, "largest_move_of_a_slab_atom_Å": 0.11}}, "notes": ["Ni(tmeda)Cl2* is taken as it lands from the gas, with no full bond from its Ni to the slab. A form with one may be much lower, and may be the one in which it lands on another face.", "Whatever has over nine atoms other than H is in a wider cell than the rest. Each energy is taken against its own cell's clean slab.", "Past the top further bonds part, to give Al(CH3CH(CH2)CH3)2Cl* + Ni(tmeda)* + Cl*, so the path doesn't end at the equation's products, and any backward rate follows only from detailed balance."], "run_times": ["a search for a fragment's poses with the learned potential PET-MAD (139 atoms): 1,606 s on 16 vCPUs (Intel Xeon).", "a search for a step's saddles with the learned potential PET-MAD (166 atoms): 7,142 s on 16 vCPUs (AMD EPYC).", "rev-vdW-DF2 search for a saddle and its ends in our DFT code, with the learned potential PET-MAD choosing the steps, 2 runs (166 atoms): 8,598 to 24,835 s each on 16 vCPUs (AMD EPYC, Intel Xeon).", "rev-vdW-DF2 relaxation of a slab in our DFT code (112 atoms): 39 s on 16 vCPUs (AMD EPYC).", "rev-vdW-DF2 single point on a slab in our DFT code, with a search for lower electronic states, 2 runs (112 atoms): 30 to 340 s each on 16 vCPUs (AMD EPYC).", "r²SCAN+rVV10 single point on a slab in our DFT code, with a search for lower electronic states (112 atoms): 181 s on 16 vCPUs (AMD EPYC).", "optB88-vdW single point on a slab in our DFT code, with a search for lower electronic states (112 atoms): 49 s on 16 vCPUs (AMD EPYC).", "RPBE single point on a slab in our DFT code, with a search for lower electronic states (112 atoms): 39 s on 16 vCPUs (AMD EPYC).", "searches for saddles and their ends with a learned potential, and not DFT (166 atoms): 29 s on one shared H100.", "rev-vdW-DF2 relaxation of a held top in our DFT code, with the learned potential PET-MAD choosing the steps (166 atoms): 860 s on 16 vCPUs (Intel Xeon).", "rev-vdW-DF2 single point on a slab in our DFT code, with a search for lower electronic states (166 atoms): 219 s on 32 vCPUs (AMD EPYC).", "r²SCAN+rVV10 single point on a slab in our DFT code, with a search for lower electronic states (166 atoms): 865 s on 32 vCPUs (Intel Xeon).", "optB88-vdW single point on a slab in our DFT code, with a search for lower electronic states (166 atoms): 409 s on 32 vCPUs (Intel Xeon).", "RPBE single point on a slab in our DFT code, with a search for lower electronic states (166 atoms): 458 s on 32 vCPUs (Intel Xeon).", "rev-vdW-DF2 force constants of an adsorbate by finite differences in our DFT code, 9 runs (166 atoms): 1,460 to 6,181 s each on 16 vCPUs (AMD EPYC, Intel Xeon)."]}